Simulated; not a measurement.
{"formula": "Sr28In11", "space_group": "Imm2", "property": "plasma frequency and Fermi velocity", "method": {"name": "r²SCAN", "program": "The DFT code and BoltzTraP2 26.3.1", "known_error": "In our tests on 28 metals, its plasma frequencies missed the measured ones by 13% in the median and were mostly too high, most of all in the magnets Fe and FeSn, at 1.7 and 2.6 times the measured."}, "notes": ["BoltzTraP2 interpolated the bands from 1514 irreducible k-points. The sums over the Fermi surface are at 300 K, without spin–orbit coupling. The plasma frequency is Drude's, unscreened. All electrons are taken to have one mean free path λ, which isn't calculated. Correlations that make electrons heavier are left out.", "These are the figures of the magnetic order that is given, and can change much with that order."], "caution": "The crystal's structure or ground state is in some doubt; see the notes after the results.", "structure": {"cell": {"a": 5.821, "b": 67.354, "c": 8.227}, "sites": [["Sr", "2a", 0, 0, 0], ["Sr", "2b", 0, 0.5, 0.1852], ["Sr", "4d", 0, 0.0437, 0.6195], ["Sr", "4d", 0, 0.0596, 0.0727], ["Sr", "4d", 0, 0.1175, 0.7717], ["Sr", "4d", 0, 0.1369, 0.2123], ["Sr", "4d", 0, 0.1761, 0.8349], ["Sr", "4d", 0, 0.2243, 0.2207], ["Sr", "4d", 0, 0.2377, 0.7536], ["Sr", "4d", 0, 0.2942, 0.0751], ["Sr", "4d", 0, 0.3178, 0.6507], ["Sr", "4d", 0, 0.3532, 0.0331], ["Sr", "4d", 0, 0.4038, 0.6582], ["Sr", "4d", 0, 0.4169, 0.1335], ["Sr", "4d", 0, 0.4702, 0.7857], ["In", "2a", 0, 0, 0.4089], ["In", "4d", 0, 0.091, 0.4069], ["In", "4d", 0, 0.1799, 0.4267], ["In", "4d", 0, 0.2733, 0.4581], ["In", "4d", 0, 0.3605, 0.4385], ["In", "4d", 0, 0.457, 0.3886]], "relaxed_in": "r²SCAN", "starting_structure": "a measured one from the Crystallography Open Database"}, "values": {"plasma_frequency_eV": 0.81, "rms_fermi_velocity_1e5_m_per_s": 2.13, "resistivity_times_mean_free_path_1e-16_ohm_m2": 178, "lowest_plasma_frequency_eV": 0.3, "highest_plasma_frequency_eV": 1.08, "resistivity_times_mean_free_path_along_best_axis_1e-16_ohm_m2": 114, "resistivity_times_mean_free_path_along_worst_axis_1e-16_ohm_m2": null, "spin_polarisation_of_current_percent": 97}, "ground_state": {"method": "r²SCAN", "program": "dft", "energy_above_hull_meV_per_atom": 0, "magnetic_order": "ferromagnetic", "kind_of_order_is_decided_in_this_method": false}, "notes_on_the_results": {"notes": ["The plasma frequency is 1.08 eV along c, 0.85 along a and 0.30 along b, with a root mean square of 0.81.", "The resistivity times λ is 114 × 10⁻¹⁶ Ω m² along c, 139 along a and 1100 along b, with a harmonic mean of 178. A product of over 999 isn't given as a value, since it is only rough, and the k-mesh's noise can make it far too low.", "The mean plasma frequency is 0.81 eV for the majority spin and 0.10 eV for the minority spin, which add in squares. In these sums the two spins have 0.23 and 0.00 states per eV and atom. With one relaxation time, the current's spin polarisation is 97%, in favour of the majority spin.", "The remaining notes are on the crystal's structure and ground state.", "The magnetic order is undecided, since a rougher run with opposed spins, which are slight within the atomic spheres, ended near or below parallel spins and wasn't followed up. DFT often gives a metal weak moments that the real one lacks, so this one's may not be real."]}, "run_times": {"this_property": ["r²SCAN single point with band energies, 15 runs (39 atoms, 81 k-points, spin-polarised): from 7.5 min (bands at 24 k-points) to 32 min (bands at 320 k-points) on 16 vCPUs (AMD EPYC), summing to 5.6 h.", "BoltzTraP2, band interpolation and Boltzmann transport, 6 runs (39 atoms, 46 bands): from 3 s (24 irreducible k-points) to 25 s (1,514 irreducible k-points) on 4 vCPUs (AMD EPYC), summing to 52 s.", "Together these used 90 vCPU-hours."]}}